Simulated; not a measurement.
{"formula": "CsCr5Se8", "space_group": "C2/m", "property": "refractive index and optical absorption", "method": {"name": "r²SCAN by independent particles, moved to HSE06's gap, without excitons, local fields, phonons or spin–orbit coupling", "program": "dft", "known_error": "We have no test on magnets, and in our tests on 54 other crystals with direct gaps over 1.2 eV, it missed the refractive index measured below the gap by 3% on average."}, "notes": ["In a magnet one shift for all transitions is crude, and those within an ion's own shell, which colour many such crystals, are missing.", "HSE06 can open a false gap in a magnetic chalcogenide, pnictide or intermetallic compound of V, Cr, Fe, Co or Ni that is really a metal, or make a real gap far too wide: in one of our tests three times the measured one.", "The onsets share the error of HSE06's gap. In our tests on 44 magnetic insulators of 3d metals, HSE06 missed the measured gap, mostly an edge of absorption, by 0.7 eV on average, and was usually too wide.", "The remaining notes are on the crystal's structure and ground state.", "r²SCAN can choose the wrong magnetic order, or give one to a crystal that really has none."], "caution": "The crystal's structure or ground state is in some doubt; see the notes after the results.", "structure": {"cell": {"a": 19.04, "b": 3.693, "c": 9.236, "beta": 104.82}, "sites": [["Cs", "2a", 0, 0, 0], ["Cr", "2d", 0, 0.5, 0.5], ["Cr", "4i", 0.1596, 0, 0.4812], ["Cr", "4i", 0.2049, 0, 0.8342], ["Se", "4i", 0.0758, 0, 0.6515], ["Se", "4i", 0.2608, 0, 0.3422], ["Se", "4i", 0.3279, 0, 0.0123], ["Se", "4i", 0.4122, 0, 0.6656]], "relaxed_in": "r²SCAN", "starting_structure": "a calculated one from the Materials Project"}, "values": {"refractive_index_at_long_wavelengths": 3.29, "electronic_permittivity": 10.8, "refractive_index_at_589_nm": 3.26, "refractive_index_at_589_nm_by_polarisation": {"at 12° from c": 2.94, "along b": 3.29, "at 26° from a": 3.53}, "birefringence_at_long_wavelengths": 0.19, "birefringence_at_589_nm": 0.588, "abbe_number": null, "onset_of_direct_absorption_at_1_per_μm_eV": 1.22, "onset_above_band_gap_eV": 0.32, "onset_of_direct_absorption_at_10_per_μm_eV": 1.38, "direct_absorption_at_589_nm_per_μm": 28, "efficiency_of_an_ideal_solar_cell_0.5_μm_thick_by_direct_absorption_percent": 21.7}, "ground_state": {"method": "r²SCAN", "program": "dft", "energy_above_hull_meV_per_atom": 0, "magnetic_order": "ferromagnetic", "kind_of_order_is_decided_in_this_method": false}, "notes_on_the_results": {"notes": ["Every transition is moved up by 0.34 eV, which makes the least direct gap 1.21 eV, as in HSE06. The band gap in HSE06 is 0.90 eV, and without phonons nothing is absorbed between the two.", "The transition across r²SCAN's least direct gap, at Γ, is weak: its Kane energy 2|p|²/m is 0.46 eV, as a mean over polarisations. The first transition at that point whose mean Kane energy is 1 eV or more lies 0.84 eV higher.", "Some polarisation reaches 1 per μm at 1.21 eV, and at 1.31 eV all of them do, a spread of 0.10 eV. The first polarisation lies at 11° from c and the last at 27° from a, 88° apart.", "Up to 8 eV, the mean ε₂, smoothed, has peaks of 9.3 at 1.9 eV and 9.1 at 2.9 eV.", "Light of 589 nm lies above the direct gap, so the index there is the real part of a complex one, which we haven't tested and which can change fast with the wavelength. The mean index doesn't rise from 656 nm to 486, where it is 3.60 and 3.14, so it has no Abbe number.", "Sunlight (AM1.5G) offers 52.1 mA/cm² above the band gap of 0.90 eV, of which a film 500 nm thick on a mirror, with no reflection at its front, absorbs 38.9 by direct transitions. With only the radiative loss of a perfect absorber with that gap, a film's efficiency would be 21.7%. With so indirect a gap a real film also absorbs with a phonon's help, as silicon does, and could be far more efficient.", "The remaining notes are on the crystal's structure and ground state.", "The magnetic order is undecided, since the lowest states are too close to rank with confidence.", "The gap depends on the order: in r²SCAN and on the same k-points, another state, with opposed spins and no net moment, has a gap that is 0.42 eV wider.", "Without a U, the gap in r²SCAN of a compound with moments on an open d shell can be several times too narrow."]}, "run_times": {"this_property": ["HSE06 single point with band energies (14 atoms, 36 k-points, bands at 8 k-points, spin-polarised): 1.9 min on 16 vCPUs (AMD EPYC).", "PBEsol+U single point, 6 runs (14 atoms, 10 k-points, spin-polarised): 17 to 41 s each on 4 vCPUs (AMD EPYC), summing to 3.3 min.", "PBEsol+U search for the lowest filling of the orbitals (14 atoms, 10 k-points, spin-polarised, light settings): 4.5 min on 4 vCPUs (AMD EPYC).", "HSE06 single point with band energies (14 atoms, 36 k-points, bands at 8 k-points, spin-polarised): 9.8 min on 16 vCPUs (AMD EPYC).", "r²SCAN single point with independent-particle optics, 2 runs (14 atoms, 150 k-points, spin-polarised): 53 s (1 k-point for the optics, 46 empty bands) and 15 min (84 empty bands) on 16 vCPUs (AMD EPYC).", "Together these used 7.9 vCPU-hours."]}}